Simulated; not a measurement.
{"formula": "Cu2MnGeTe4", "space_group": "I-42m", "property": "magnetic ground state among collinear orders", "method": {"name": "r²SCAN+rVV10", "program": "our DFT code", "known_error": "On insulators without a U in our tests, it told rightly whether a magnet has a net moment or is an antiferromagnet in 124 of 135, missed measured ordered moments by 0.4 μB on average, and gave an order to 9 of 22 that really have none. Its competing phases and elements may have used one too. Put on one zero, their energies agreed within 0.13 meV per atom in nine of ten, but about one magnetic run in fifty ended in another state."}, "notes": ["The moments are spins alone, and a site's is that within a sphere whose radius is about 0.4 of its atom's shortest bond.", "The values with spin–orbit coupling rest on a further run, with no atom moved and the spins started along c. All the others leave it out.", "The ground state's band edges weren't searched for again with spin–orbit coupling, so its gap with that may be too wide. The ground state's two gaps alone don't show whether spin–orbit coupling has inverted the bands."], "caution": "Some of these results are doubtful; see the notes after them.", "structure": {"cell": {"a": 6.079, "c": 11.873}, "sites": [["Cu", "4d", 0, 0.5, 0.25], ["Mn", "2a", 0, 0, 0], ["Ge", "2b", 0, 0, 0.5], ["Te", "8i", 0.2433, 0.2433, 0.3658]], "relaxed_in": "r²SCAN+rVV10", "starting_structure": "a calculated one from the Materials Project"}, "values": {"magnetic_order": "antiferromagnetic", "kind_of_order_is_decided_in_this_method": true, "net_moment_μB_per_formula_unit": 0.0, "site_moments_μB": {"Mn": [4.32, -4.32]}, "with_spin_orbit": {"sizes_of_spin_moments_μB": {"Mn": 4.31}}, "without_it_on_the_same_k_points": {"sizes_of_spin_moments_μB": {"Mn": 4.32}}, "list_of_orders": [{"order": "the ground state's order (spins opposed in half of the Mn–Mn pairs at 6.08 Å and half at 7.33 Å)", "energy_meV_per_magnetic_atom": -14.0}, {"order": "spins opposed in none of the Mn–Mn pairs at 6.08 Å and all at 7.33 Å", "energy_meV_per_magnetic_atom": -8.5}, {"order": "spins opposed in all of the Mn–Mn pairs at 6.08 Å and half at 7.33 Å", "energy_meV_per_magnetic_atom": -8.1}, {"order": "parallel spins", "energy_meV_per_magnetic_atom": 0}]}, "ground_state": {"method": "r²SCAN+rVV10", "program": "our DFT code", "energy_above_hull_meV_per_atom": 26}, "repeats": [{"of": "relaxation and ground state", "report": ["VASP relaxed Cu₂MnGeTe₄ again in r²SCAN+rVV10, from our DFT code's structure but with its own starting spins, with VASP's own PAW files and energies of the elements. Our DFT code's values are in brackets.", "It has space group I-42m, with a = 6.080 Å (6.079 Å), c = 11.890 Å (11.873 Å), and no atom shifted by more than 0.005 Å within the cell.", "Formation energy: −0.201 eV per atom (−0.200).", "Volume: 27.48 Å³ per atom (27.42).", "Gap: 0.27 eV (0.29).", "Net moment: 0.00 μB per formula unit (0.00).", "Largest site moment: 4.32 μB (4.32).", "Magnetism: antiferromagnetic, with no net moment. Spins are opposed in half of the Mn–Mn pairs at 6.08 Å and in half at 7.34 Å. The spins form alternating (101) layers, 5.4 Å apart. The moments within atomic spheres, whose radii are about 0.4 of each atom's shortest bond and so grow with it, are Mn ±4.32 μB. With these spins parallel, the net moment is 4.95 μB per formula unit, which counts the spin outside the spheres too.", "This is the lowest state found from four collinear starts. On the structure relaxed from parallel spins, rougher runs with fewer k-points give the states these energies in meV per Mn, by the share of Mn–Mn pairs that are opposed: this order (half at 6.08 Å and half at 7.34 Å), −13.7; none at 6.08 Å and all at 7.34 Å, −8.1; all at 6.08 Å and half at 7.34 Å, −7.3; parallel, 0. With the full k-points, and relaxed only where that promised a gain, this state lies 14.2 meV per Mn below parallel spins. Relaxing this order promised next to no gain, so its structure is the one to which the parallel start relaxed."], "run_times": {"this_calculation": ["VASP, r²SCAN+rVV10 single point, 4 runs (8 atoms, spin-polarised, light settings): from 2.4 min (3×3×3 k-mesh) to 7.2 min (6×6×6 k-mesh) on 4 vCPUs, summing to 20 min.", "VASP, r²SCAN+rVV10 single point, 7 runs (spin-polarised): from 4.5 min (8 atoms, 200 k-points) to 78 min (16 atoms, 128 k-points) on 16 vCPUs (AMD EPYC), summing to 2.4 h.", "The learned potential PET-OMat, finite-difference Hessian to precondition DFT's relaxation (8 atoms): 13 s on 4 vCPUs (AMD EPYC).", "VASP, r²SCAN+rVV10 relaxation (8 atoms, 5×5×5 k-mesh, spin-polarised, 3 steps): 13 min on 16 vCPUs (AMD EPYC).", "VASP, r²SCAN+rVV10 single point with band energies (16 atoms, 128 k-points, bands at 113 k-points, spin-polarised): 26 min on 32 vCPUs (AMD EPYC).", "Together these used 57 vCPU-hours."]}}], "notes_on_the_results": {"notes": ["By their coarse meshes of k-points, the list's energies can be several meV off.", "Spins are opposed in half of the Mn–Mn pairs at 6.08 Å and in half at 7.33 Å. The spins form alternating (101) layers, 5.4 Å apart. With its spins parallel, the net moment is 4.97 μB per formula unit, which counts the spin outside the spheres too.", "This is the lowest state found from four collinear starts. The list's distances and energies, per Mn, are from rougher runs with fewer k-points, on the structure relaxed from parallel spins. With the full k-points, and relaxed only where that promised a gain, this state lies 14.2 meV per Mn below parallel spins. Relaxing this order promised next to no gain, so its structure is the one to which the parallel start relaxed.", "Calculated moments can open a gap as narrow as this crystal's in one that is really a metal, as r²SCAN's do in TaSe₂, though a real gap may also be wider."]}}